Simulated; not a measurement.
{"material": "Ni₃Si on InAlAs₂(001)", "family": "metallic compounds on III–V and II–VI semiconductors", "design": {"semiconductor": "InAlAs2", "face": "(001)", "contact": "Ni3Si"}, "name": "Ni₃Si on InAlAs₂(001)", "semiconductor": "InAlAs2", "semiconductor_face": "(001)", "contact": "Ni3Si", "contact_structure": "Cu₃Au type", "contact_space_group": "Pm-3m", "spin": "none, so any magnetic order is left out", "terminating_element": null, "segregated_element": null, "method": "Periodic cells of alternating semiconductor and contact, each with two interfaces and its own orientation of the contact, which takes the strain. The learned potential PET-MAD chose each cell's endings and arrangement. Our DFT code then relaxed all but the semiconductor's middle in r²SCAN (PAW, 480 eV). A barrier joins r²SCAN's Fermi level to the bulk's HSE06 band edges through the electrostatic potential in that middle, with spin–orbit coupling in the valence edge. It and the interface energy are means of the cell's two interfaces. The interface energy is against the bulk semiconductor and the strained contact, whose strain energy is the learned potential's, at the chemical potentials given, which are in the middle of any range that is left free, and against the pure element for any added atoms. That with no reservoir has each cell at the potentials that favour it least, of those that the two crystals allow with the difference between the two mixed elements held as given. A relaxation has settled once its forces are under 0.12 eV/Å and the next step promises under 0.03 eV, or once they are under 0.35 eV/Å and two steps have gained under 0.03 eV.", "check_against_measurements": {"summary": "This method failed its comparison with measurements on such contacts. Against 47 published barriers of cleanly laid contacts on III–V crystals, nearly all pure metals and two on an antimony-covered face, it was 0.30 eV off (root mean square), and 0.19 eV too low on average. The difference between two contacts on one crystal was 0.22 eV off, which is worse than the 0.17 eV of predicting none, though the difference between two semiconductors under one metal did beat that. These compounds, the ordered alloys and interface energies are unchecked. So these values are this method's, and aren't known to be a real contact's.", "properties": {}}, "notes": ["arsenic's chemical potential is against its layers as r²SCAN relaxed them, which lie much further apart than in grey arsenic", "every interface is clean and at 0 K; the search lets the outer 3 to 4 Å of each crystal mix, which for a reactive metal can take up most or all of the contact, as that may be only 11 Å thick", "the search is short and can miss the lowest arrangement, and the barriers have no image lowering or band bending", "the k-mesh is shifted to leave out the zone's centre, so states at a band's very edge aren't sampled; a negative barrier means that the Fermi level lies in the band, and its size is rough", "VASP supplied the band edges' small steps from the k-mesh to the true extrema, and the spin–orbit shift", "the two mixed elements' chemical potentials differ as the energies of formation of InAs and AlAs do, or as nearly as the contact allows", "InAlAs₂ is an ordered crystal, which stands for the alloy with equal parts"], "caution": "Some of these results are doubtful; see the notes after them.", "electron_barrier_eV": 0.54, "hole_barrier_eV": 0.82, "hse06_band_gap_eV": 1.36, "interface_energy_J_per_m2": 1.48, "interface_energy_with_no_reservoir_J_per_m2": 1.72, "values_are": "means over the cells", "cells_without_a_result": 0, "barrier_standard_error_eV": 0.07, "barrier_standard_error_is": "from the 0.14 eV by which such a contact's cells usually scatter", "chemical_potentials_against_the_elements_eV": {"In": -0.37, "Al": -0.85, "As": -0.37, "Ni": -0.29, "Si": -0.87}, "cells": [{"contact_face": "(111)", "contact_strains_percent": [1.8, -2.1], "area_angstrom2": 103.6, "formula": "Al23As47In25Ni105Si35", "electron_barrier_eV": 0.67, "hole_barrier_eV": 0.69, "interface_energy_J_per_m2": 1.46, "rough_electron_barriers_at_the_semiconductors_upper_and_lower_faces_from_the_field_in_its_middle_eV": [0.6, 0.74], "depth_of_the_deepest_atom_whose_bonding_differs_from_the_bulks_angstrom": 4.4, "k_mesh": [4, 2, 1], "largest_force_eV_per_angstrom": 0.078, "relaxation_settled": true, "thickest_mixed_layer_angstrom": 0.0, "contact_atoms": 140, "contact_atoms_over_3.6_angstrom_from_the_semiconductors": 100, "structure_from_the_learned_potential": {"lattice_angstrom": [[-8.311, 0.0, 0.0], [-4.156, -12.467, 0.0], [2.427, 1.375, 37.142]], "species": ["Si", "Ni", "Ni", "Ni", "Si", "Ni", "Si", "Ni", "Ni", "Ni", "Ni", "Ni", "Si", "Ni", "Ni", "Ni", "Ni", "Si", "Ni", "Ni", "Si", "Si", "Si", "Si", "Si", "Ni", "Ni", "Ni", "Ni", "Ni", "Ni", "Ni", "Ni", "Ni", "Ni", "Ni", "Ni", "Ni", "Ni", "Ni", "As", "As", "As", "As", "In", "In", "In", "In", "In", "In", "As", "As", "As", "As", "As", "As", "In", "Al", "Al", "Al", "Al", "Al", "Al", "As", "As", "As", "As", "As", "As", "As", "In", "In", "In", "In", "In", "In", "As", "As", "As", "As", "As", "As", "Al", "Al", "Al", "Al", "Al", "Al", "As", "As", "As", "As", "As", "As", "In", "In", "In", "In", "In", "In", "As", "As", "As", "As", "As", "As", "Al", "Al", "Al", "Al", "Al", "Al", "As", "As", "As", "As", "As", "As", "In", "In", "In", "In", "In", "In", "As", "As", "As", "As", "As", "Al", "Al", "Al", "Al", "As", "Al", "Ni", "Ni", "Ni", "Ni", "Ni", "Ni", "Ni", "Ni", "Ni", "Ni", "Ni", "Ni", "Ni", "Ni", "Ni", "Si", "Si", "Si", "Si", "Si", "Ni", "Ni", "Ni", "Ni", "Ni", "Ni", "Ni", "Ni", "Ni", "Ni", "Ni", "Si", "Ni", "Ni", "Ni", "Si", "Ni", "Si", "Si", "Si", "Ni", "Ni", "Ni", "Ni", "Ni", "Ni", "Ni", "Ni", "Ni", "Ni", "Si", "Si", "Si", "Si", "Si", "Ni", "Ni", "Ni", "Ni", "Ni", "Ni", "Ni", "Ni", "Ni", "Ni", "Ni", "Ni", "Ni", "Ni", "Ni", "Si", "Si", "Si", "Si", "Si", "Ni", "Ni", "Ni", "Ni", "Ni", "Ni", "Ni", "Ni", "Ni", "Ni", "Ni", "Ni", "Ni", "Ni", "Ni", "Si", "Si", "Si", "Si", "Si", "Ni", "Ni", "Ni", "Ni", "Ni"], "cartesian_positions_angstrom": [[-5.971, -8.612, -15.35], [-3.849, -9.844, -15.445], [-8.075, -9.894, -15.339], [-8.007, -7.377, -15.364], [-10.118, -11.127, -15.356], [-8.019, -4.911, -15.428], [-5.973, -3.632, -15.35], [-8.065, -2.389, -15.398], [-5.963, -6.136, -15.39], [-8.04, 0.104, -15.413], [-3.861, -7.36, -15.389], [-3.892, -4.856, -15.37], [-10.12, -6.116, -15.312], [-3.873, -2.41, -15.401], [-5.972, -11.075, -15.366], [-5.979, -1.184, -15.391], [-3.881, 0.103, -15.362], [-1.821, -1.127, -15.35], [-10.112, -8.572, -15.361], [-1.824, -3.667, -15.361], [-4.505, -11.04, -13.542], [-4.553, -6.106, -13.52], [-8.705, -8.572, -13.449], [-4.537, -1.179, -13.504], [-8.723, -3.736, -13.549], [-4.555, -8.642, -13.412], [-6.698, -9.808, -13.302], [-8.735, -6.121, -13.36], [-8.738, -1.169, -13.399], [-4.579, -3.585, -13.307], [-6.636, -4.903, -13.358], [-10.756, -9.858, -13.353], [-8.73, -11.156, -13.259], [-6.704, -2.422, -13.337], [-6.603, -7.32, -13.256], [-2.492, 0.104, -13.33], [-10.788, -7.347, -13.219], [-2.472, -2.384, -13.318], [-2.516, -4.89, -13.222], [-6.669, 0.074, -13.416], [-6.077, -3.718, -11.436], [-5.822, -8.586, -11.425], [-9.891, -12.152, -11.385], [-3.18, -8.668, -11.464], [-7.372, -10.924, -10.982], [-3.276, -3.377, -11.046], [-10.395, -6.142, -10.78], [-0.507, -2.416, -11.094], [-5.915, -1.712, -9.58], [-6.301, -6.169, -10.294], [-3.602, -2.116, -8.53], [-4.096, -6.202, -8.766], [-5.055, -12.225, -11.54], [-8.286, -2.016, -8.518], [-8.468, -6.216, -8.828], [-8.3, -10.358, -8.566], [-10.74, -10.423, -9.54], [-8.324, -8.211, -7.301], [-8.297, -4.199, -7.314], [-4.204, -8.272, -7.29], [-4.098, -4.206, -7.274], [-4.077, 0.009, -7.231], [-0.051, 0.113, -7.183], [-4.717, -10.366, -8.469], [-10.408, -8.302, -5.946], [-2.032, -4.178, -5.904], [-6.271, -8.263, -5.913], [-6.211, -4.173, -5.951], [-10.365, -12.482, -5.931], [-6.237, -12.472, -5.825], [-10.389, -10.389, -4.298], [-2.078, -6.233, -4.298], [-6.233, -10.389, -4.298], [-6.233, -6.233, -4.298], [-6.233, -2.078, -4.298], [-2.078, -2.078, -4.298], [-8.311, -10.389, -2.695], [-8.311, -6.233, -2.695], [-4.156, -10.389, -2.695], [-4.156, -6.233, -2.695], [-4.156, -2.078, -2.695], [-8.311, -2.078, -2.695], [-8.311, -8.311, -1.348], [-8.311, -4.156, -1.348], [-4.156, -8.311, -1.348], [-4.156, -4.156, -1.348], [-4.156, 0.0, -1.348], [0.0, 0.0, -1.348], [-10.389, -8.311, 0.0], [-2.078, -4.156, 0.0], [-6.233, -8.311, 0.0], [-6.233, -4.156, 0.0], [-10.389, -12.467, 0.0], [-6.233, -12.467, 0.0], [-10.389, -10.389, 1.603], [-2.078, -6.233, 1.603], [-6.233, -10.389, 1.603], [-6.233, -6.233, 1.603], [-6.233, -2.078, 1.603], [-2.078, -2.078, 1.603], [-8.311, -10.389, 3.206], [-8.311, -6.233, 3.206], [-4.156, -10.389, 3.206], [-4.156, -6.233, 3.206], [-4.156, -2.078, 3.206], [-8.311, -2.078, 3.206], [-8.311, -8.311, 4.554], [-8.311, -4.156, 4.554], [-4.156, -8.311, 4.554], [-4.156, -4.156, 4.554], [-4.156, 0.0, 4.554], [0.0, 0.0, 4.554], [-10.364, -8.294, 5.851], [-2.089, -4.183, 6.002], [-6.252, -8.193, 5.907], [-6.237, -4.131, 5.907], [-10.336, -12.531, 5.909], [-6.293, -12.557, 5.913], [-6.625, -10.355, 7.301], [-9.814, -10.362, 7.398], [-2.199, -6.327, 7.582], [-6.365, -6.156, 7.617], [-2.172, -2.116, 7.643], [-6.242, -2.107, 7.648], [-4.051, -10.762, 8.019], [-4.159, -2.462, 9.41], [-8.487, -2.292, 9.422], [-3.939, -7.114, 9.577], [-8.953, -7.24, 9.69], [-7.713, -4.861, 9.739], [-5.033, -4.812, 9.786], [-7.878, -9.686, 9.702], [-11.927, -12.255, 9.793], [-9.289, -12.112, 9.793], [-4.989, -9.508, 9.811], [-4.308, -1.079, 11.443], [-10.594, -7.258, 11.475], [-8.471, -3.494, 11.564], [-8.49, -1.039, 11.614], [-8.5, -6.013, 11.669], [-4.29, -3.514, 11.678], [-8.471, -10.995, 11.663], [-4.323, -6.023, 11.693], [-6.44, -9.686, 11.661], [-6.41, -4.756, 11.739], [-4.364, -10.967, 11.747], [-10.566, -12.225, 11.754], [-8.538, -8.496, 11.729], [-2.222, -2.274, 11.758], [-4.328, -8.485, 11.804], [-6.386, -12.23, 11.823], [-2.248, -4.728, 11.844], [-10.594, -9.748, 11.886], [-6.409, -7.241, 11.915], [-6.402, -2.269, 11.913], [-2.978, -0.992, 13.698], [-9.156, -4.722, 13.7], [-2.899, -6.013, 13.711], [-5.007, -2.235, 13.721], [-2.891, -8.456, 13.759], [-7.063, -10.967, 13.727], [-5.009, -12.272, 13.738], [-7.107, -3.507, 13.756], [-7.111, -1.009, 13.756], [-9.15, -9.772, 13.762], [-7.112, -5.987, 13.781], [-4.992, -4.749, 13.704], [-7.097, -8.495, 13.774], [-2.956, -3.494, 13.77], [-11.261, -10.995, 13.795], [-0.864, -2.261, 13.706], [-4.991, -7.215, 13.8], [-9.16, -7.24, 13.722], [-9.158, -12.229, 13.72], [-5.006, -9.716, 13.747], [-9.818, -5.996, 15.726], [-5.669, -3.502, 15.732], [-1.539, -1.026, 15.728], [-9.841, -10.985, 15.772], [-5.684, -8.493, 15.767], [-7.753, -7.246, 15.771], [-3.599, -4.774, 15.742], [-7.759, -2.258, 15.756], [-7.758, -12.224, 15.73], [-3.6, -9.717, 15.76], [-7.751, -9.745, 15.775], [-3.592, -7.238, 15.777], [-7.756, -4.744, 15.777], [-3.6, -2.254, 15.757], [-11.918, -12.235, 15.779], [-9.82, -8.493, 15.755], [-5.688, -5.99, 15.772], [-1.519, -3.512, 15.738], [-5.68, -1.008, 15.741], [-5.668, -10.99, 15.741], [-8.425, -8.49, 17.761], [-4.278, -5.999, 17.766], [-8.435, -3.501, 17.754], [-4.272, -1.013, 17.737], [-4.273, -10.981, 17.755], [-6.351, -9.742, 17.768], [-10.506, -7.237, 17.746], [-6.353, -4.739, 17.758], [-2.199, -2.263, 17.743], [-10.509, -12.239, 17.766], [-6.351, -12.23, 17.748], [-10.506, -9.736, 17.757], [-6.352, -7.241, 17.774], [-2.194, -4.751, 17.752], [-6.353, -2.256, 17.751], [-8.421, -10.995, 17.752], [-4.279, -8.487, 17.764], [-8.431, -5.991, 17.76], [-4.271, -3.508, 17.742], [-8.442, -1.007, 17.75], [-7.033, -10.984, 19.777], [-2.868, -8.49, 19.747], [-7.018, -5.985, 19.773], [-2.876, -3.502, 19.758], [-7.051, -1.015, 19.768], [-4.958, -12.224, 19.756], [-9.11, -9.75, 19.732], [-4.949, -7.259, 19.782], [-9.102, -4.739, 19.764], [-4.952, -2.248, 19.739], [-0.794, -2.259, 19.733], [-9.107, -12.238, 19.735], [-4.951, -9.732, 19.759], [-9.092, -7.234, 19.735], [-4.941, -4.756, 19.73], [-2.868, -1.016, 19.743], [-11.199, -10.984, 19.769], [-7.039, -8.491, 19.785], [-2.865, -6.003, 19.761], [-7.031, -3.501, 19.759]]}, "structure_relaxed_in_r2scan": {"lattice_angstrom": [[-8.311, 0.0, 0.0], [-4.156, -12.467, 0.0], [2.43, 1.383, 37.153]], "species": ["Si", "Ni", "Ni", "Ni", "Si", "Ni", "Si", "Ni", "Ni", "Ni", "Ni", "Ni", "Si", "Ni", "Ni", "Ni", "Ni", "Si", "Ni", "Ni", "Si", "Si", "Si", "Si", "Si", "Ni", "Ni", "Ni", "Ni", "Ni", "Ni", "Ni", "Ni", "Ni", "Ni", "Ni", "Ni", "Ni", "Ni", "Ni", "As", "As", "As", "As", "In", "In", "In", "In", "In", "In", "As", "As", "As", "As", "As", "As", "In", "Al", "Al", "Al", "Al", "Al", "Al", "As", "As", "As", "As", "As", "As", "As", "In", "In", "In", "In", "In", "In", "As", "As", "As", "As", "As", "As", "Al", "Al", "Al", "Al", "Al", "Al", "As", "As", "As", "As", "As", "As", "In", "In", "In", "In", "In", "In", "As", "As", "As", "As", "As", "As", "Al", "Al", "Al", "Al", "Al", "Al", "As", "As", "As", "As", "As", "As", "In", "In", "In", "In", "In", "In", "As", "As", "As", "As", "As", "Al", "Al", "Al", "Al", "As", "Al", "Ni", "Ni", "Ni", "Ni", "Ni", "Ni", "Ni", "Ni", "Ni", "Ni", "Ni", "Ni", "Ni", "Ni", "Ni", "Si", "Si", "Si", "Si", "Si", "Ni", "Ni", "Ni", "Ni", "Ni", "Ni", "Ni", "Ni", "Ni", "Ni", "Ni", "Si", "Ni", "Ni", "Ni", "Si", "Ni", "Si", "Si", "Si", "Ni", "Ni", "Ni", "Ni", "Ni", "Ni", "Ni", "Ni", "Ni", "Ni", "Si", "Si", "Si", "Si", "Si", "Ni", "Ni", "Ni", "Ni", "Ni", "Ni", "Ni", "Ni", "Ni", "Ni", "Ni", "Ni", "Ni", "Ni", "Ni", "Si", "Si", "Si", "Si", "Si", "Ni", "Ni", "Ni", "Ni", "Ni", "Ni", "Ni", "Ni", "Ni", "Ni", "Ni", "Ni", "Ni", "Ni", "Ni", "Si", "Si", "Si", "Si", "Si", "Ni", "Ni", "Ni", "Ni", "Ni"], "cartesian_positions_angstrom": [[-5.963, -8.627, -15.354], [-3.849, -9.861, -15.446], [-8.071, -9.906, -15.353], [-8.013, -7.385, -15.376], [-10.121, -11.126, -15.376], [-8.021, -4.926, -15.447], [-5.975, -3.644, -15.384], [-8.075, -2.394, -15.405], [-5.967, -6.161, -15.408], [-8.034, 0.094, -15.416], [-3.852, -7.374, -15.398], [-3.893, -4.868, -15.378], [-10.122, -6.135, -15.323], [-3.862, -2.418, -15.413], [-5.966, -11.083, -15.357], [-5.976, -1.204, -15.426], [-3.888, 0.098, -15.372], [-1.819, -1.128, -15.362], [-10.113, -8.585, -15.362], [-1.829, -3.685, -15.364], [-4.508, -11.097, -13.504], [-4.558, -6.132, -13.559], [-8.708, -8.592, -13.484], [-4.538, -1.198, -13.535], [-8.728, -3.759, -13.583], [-4.566, -8.673, -13.414], [-6.699, -9.812, -13.307], [-8.738, -6.14, -13.354], [-8.717, -1.159, -13.387], [-4.59, -3.603, -13.319], [-6.631, -4.918, -13.392], [-10.756, -9.89, -13.352], [-8.712, -11.165, -13.272], [-6.699, -2.451, -13.388], [-6.608, -7.342, -13.272], [-2.498, 0.075, -13.34], [-10.801, -7.374, -13.229], [-2.457, -2.403, -13.31], [-2.529, -4.895, -13.215], [-6.619, 0.043, -13.453], [-6.127, -3.72, -11.441], [-5.842, -8.594, -11.407], [-9.946, -12.057, -11.373], [-3.214, -8.678, -11.444], [-7.378, -10.962, -10.968], [-3.305, -3.361, -11.042], [-10.327, -6.149, -10.847], [-0.517, -2.404, -11.081], [-5.924, -1.688, -9.62], [-6.293, -6.174, -10.266], [-3.603, -2.084, -8.543], [-4.053, -6.191, -8.804], [-5.059, -12.232, -11.466], [-8.284, -2.006, -8.498], [-8.471, -6.211, -8.808], [-8.292, -10.342, -8.553], [-10.745, -10.373, -9.506], [-8.317, -8.205, -7.289], [-8.284, -4.196, -7.304], [-4.194, -8.273, -7.298], [-4.09, -4.19, -7.294], [-4.086, 0.023, -7.223], [-0.053, 0.123, -7.165], [-4.742, -10.372, -8.46], [-10.406, -8.299, -5.932], [-2.031, -4.172, -5.899], [-6.259, -8.256, -5.902], [-6.197, -4.172, -5.94], [-10.366, -12.478, -5.915], [-6.245, -12.472, -5.814], [-10.389, -10.389, -4.298], [-2.078, -6.233, -4.298], [-6.233, -10.389, -4.298], [-6.233, -6.233, -4.298], [-6.233, -2.078, -4.298], [-2.078, -2.078, -4.298], [-8.311, -10.389, -2.695], [-8.311, -6.233, -2.695], [-4.156, -10.389, -2.695], [-4.156, -6.233, -2.695], [-4.156, -2.078, -2.695], [-8.311, -2.078, -2.695], [-8.311, -8.311, -1.348], [-8.311, -4.156, -1.348], [-4.156, -8.311, -1.348], [-4.156, -4.156, -1.348], [-4.156, 0.0, -1.348], [0.0, 0.0, -1.348], [-10.389, -8.311, 0.0], [-2.078, -4.156, 0.0], [-6.233, -8.311, 0.0], [-6.233, -4.156, 0.0], [-10.389, -12.467, 0.0], [-6.233, -12.467, 0.0], [-10.389, -10.389, 1.603], [-2.078, -6.233, 1.603], [-6.233, -10.389, 1.603], [-6.233, -6.233, 1.603], [-6.233, -2.078, 1.603], [-2.078, -2.078, 1.603], [-8.311, -10.389, 3.206], [-8.311, -6.233, 3.206], [-4.156, -10.389, 3.206], [-4.156, -6.233, 3.206], [-4.156, -2.078, 3.206], [-8.311, -2.078, 3.206], [-8.311, -8.311, 4.554], [-8.311, -4.156, 4.554], [-4.156, -8.311, 4.554], [-4.156, -4.156, 4.554], [-4.156, 0.0, 4.554], [0.0, 0.0, 4.554], [-10.364, -8.296, 5.831], [-2.081, -4.188, 5.993], [-6.251, -8.179, 5.903], [-6.233, -4.069, 5.893], [-10.332, -12.497, 5.919], [-6.292, -12.542, 5.916], [-6.624, -10.334, 7.338], [-9.796, -10.316, 7.445], [-2.206, -6.348, 7.566], [-6.355, -6.105, 7.567], [-2.18, -2.115, 7.633], [-6.232, -2.062, 7.67], [-4.04, -10.77, 7.981], [-4.158, -2.474, 9.386], [-8.507, -2.308, 9.435], [-3.961, -7.128, 9.522], [-8.966, -7.279, 9.722], [-7.722, -4.897, 9.739], [-5.027, -4.822, 9.804], [-7.897, -9.704, 9.687], [-11.916, -12.222, 9.782], [-9.293, -12.112, 9.794], [-5.013, -9.546, 9.805], [-4.322, -1.086, 11.442], [-10.608, -7.291, 11.426], [-8.499, -3.515, 11.577], [-8.477, -1.049, 11.596], [-8.512, -6.035, 11.7], [-4.295, -3.518, 11.691], [-8.469, -10.999, 11.665], [-4.323, -6.038, 11.694], [-6.447, -9.689, 11.677], [-6.422, -4.756, 11.745], [-4.372, -10.981, 11.733], [-10.56, -12.219, 11.772], [-8.548, -8.508, 11.766], [-2.231, -2.265, 11.747], [-4.342, -8.497, 11.802], [-6.401, -12.237, 11.851], [-2.27, -4.734, 11.887], [-10.61, -9.752, 11.918], [-6.41, -7.241, 11.972], [-6.401, -2.283, 11.936], [-2.977, -1.008, 13.708], [-9.156, -4.726, 13.71], [-2.897, -6.029, 13.72], [-5.007, -2.232, 13.74], [-2.89, -8.455, 13.765], [-7.072, -10.976, 13.736], [-5.013, -12.282, 13.734], [-7.11, -3.513, 13.764], [-7.118, -1.01, 13.758], [-9.16, -9.797, 13.776], [-7.11, -5.981, 13.802], [-4.984, -4.763, 13.693], [-7.106, -8.511, 13.797], [-2.956, -3.487, 13.78], [-11.285, -10.997, 13.807], [-0.866, -2.264, 13.714], [-4.987, -7.23, 13.817], [-9.157, -7.25, 13.744], [-9.163, -12.238, 13.728], [-5.014, -9.718, 13.746], [-9.816, -5.998, 15.726], [-5.672, -3.51, 15.727], [-1.54, -1.031, 15.726], [-9.85, -10.997, 15.778], [-5.689, -8.503, 15.772], [-7.756, -7.246, 15.78], [-3.6, -4.777, 15.744], [-7.762, -2.258, 15.756], [-7.762, -12.229, 15.729], [-3.606, -9.717, 15.76], [-7.758, -9.754, 15.798], [-3.596, -7.246, 15.795], [-7.756, -4.749, 15.8], [-3.606, -2.259, 15.775], [-11.921, -12.239, 15.8], [-9.813, -8.5, 15.752], [-5.685, -5.993, 15.773], [-1.515, -3.516, 15.735], [-5.69, -1.006, 15.743], [-5.666, -10.996, 15.733], [-8.423, -8.492, 17.769], [-4.276, -6.003, 17.774], [-8.433, -3.503, 17.758], [-4.272, -1.019, 17.734], [-4.272, -10.984, 17.76], [-6.351, -9.748, 17.774], [-10.504, -7.244, 17.743], [-6.354, -4.743, 17.764], [-2.199, -2.275, 17.741], [-10.511, -12.249, 17.783], [-6.354, -12.232, 17.747], [-10.508, -9.739, 17.758], [-6.351, -7.242, 17.775], [-2.196, -4.756, 17.753], [-6.356, -2.264, 17.753], [-8.423, -11.003, 17.758], [-4.281, -8.491, 17.769], [-8.434, -5.994, 17.771], [-4.276, -3.513, 17.747], [-8.446, -1.012, 17.756], [-7.025, -10.985, 19.778], [-2.868, -8.493, 19.754], [-7.021, -5.987, 19.78], [-2.878, -3.508, 19.765], [-7.057, -1.021, 19.783], [-4.956, -12.224, 19.762], [-9.105, -9.756, 19.737], [-4.946, -7.263, 19.791], [-9.102, -4.74, 19.769], [-4.95, -2.24, 19.744], [-0.796, -2.267, 19.73], [-9.106, -12.238, 19.74], [-4.944, -9.736, 19.764], [-9.096, -7.252, 19.742], [-4.945, -4.764, 19.726], [-2.86, -1.025, 19.735], [-11.198, -10.986, 19.783], [-7.035, -8.489, 19.788], [-2.857, -6.011, 19.763], [-7.032, -3.502, 19.766]]}}, {"contact_face": "(110)", "contact_strains_percent": [3.9, -2.1], "area_angstrom2": 103.6, "formula": "Al23As48In25Ni101Si30", "electron_barrier_eV": 0.54, "hole_barrier_eV": 0.82, "interface_energy_J_per_m2": 1.46, "rough_electron_barriers_at_the_semiconductors_upper_and_lower_faces_from_the_field_in_its_middle_eV": [0.63, 0.44], "k_mesh": [4, 2, 1], "largest_force_eV_per_angstrom": 0.042, "relaxation_settled": true, "thickest_mixed_layer_angstrom": 0.8, "contact_atoms": 131, "contact_atoms_over_3.6_angstrom_from_the_semiconductors": 79, "structure_from_the_learned_potential": {"lattice_angstrom": [[8.311, 0.0, 0.0], [0.0, 12.467, 0.0], [-1.598, -3.32, 36.448]], "species": ["Ni", "Ni", "Ni", "Ni", "Ni", "Ni", "Ni", "Ni", "Ni", "Ni", "Ni", "Ni", "Si", "Si", "Si", "Si", "Ni", "Si", "Ni", "Ni", "Ni", "Ni", "Si", "Ni", "Ni", "Ni", "Ni", "Ni", "Ni", "Ni", "Ni", "Ni", "Ni", "Ni", "Ni", "Ni", "As", "As", "As", "As", "As", "As", "In", "In", "In", "In", "In", "In", "As", "As", "As", "As", "As", "As", "In", "Al", "Al", "Al", "Al", "Al", "Al", "As", "As", "As", "As", "As", "As", "In", "In", "In", "In", "In", "In", "As", "As", "As", "As", "As", "As", "Al", "Al", "Al", "Al", "Al", "Al", "As", "As", "As", "As", "As", "As", "In", "In", "In", "In", "In", "In", "As", "As", "As", "As", "As", "As", "Al", "Al", "Al", "Al", "Al", "Al", "As", "As", "As", "As", "As", "As", "In", "In", "In", "In", "In", "In", "As", "As", "As", "As", "As", "Al", "Al", "As", "Ni", "Ni", "Al", "Al", "Al", "Ni", "Ni", "Ni", "Ni", "Ni", "Ni", "Ni", "Ni", "Ni", "Ni", "Ni", "Ni", "Si", "Ni", "Si", "Si", "Si", "Ni", "Ni", "Si", "Si", "Ni", "Ni", "Ni", "Ni", "Ni", "Ni", "Ni", "Ni", "Ni", "Ni", "Ni", "Ni", "Ni", "Ni", "Ni", "Ni", "Ni", "Ni", "Si", "Si", "Si", "Si", "Si", "Si", "Ni", "Ni", "Ni", "Ni", "Ni", "Ni", "Ni", "Ni", "Ni", "Ni", "Ni", "Ni", "Ni", "Ni", "Ni", "Ni", "Ni", "Ni", "Si", "Si", "Si", "Si", "Si", "Si", "Ni", "Ni", "Ni", "Ni", "Ni", "Ni", "Ni", "Ni", "Ni", "Ni", "Ni", "Ni", "Ni", "Ni", "Ni", "Ni", "Ni", "Ni", "Si", "Si", "Si", "Si", "Si", "Si"], "cartesian_positions_angstrom": [[4.006, 4.309, -15.5], [6.729, 8.556, -15.539], [-0.162, 4.255, -15.49], [6.722, 2.24, -15.514], [5.305, 0.154, -15.508], [1.191, 0.134, -15.522], [1.312, 6.25, -15.46], [4.105, 10.452, -15.476], [2.583, 8.427, -15.401], [5.436, 6.39, -15.419], [2.618, 2.178, -15.466], [-0.056, 10.488, -15.389], [7.383, 0.262, -14.432], [1.936, 4.222, -14.333], [4.634, 8.395, -14.361], [2.014, 10.432, -14.255], [0.47, 8.187, -14.299], [4.642, 2.207, -14.318], [0.504, 2.161, -14.3], [6.079, 4.325, -14.238], [3.197, -0.01, -14.272], [3.372, 6.391, -14.199], [7.503, 6.251, -14.211], [6.204, 10.677, -14.182], [6.582, 8.503, -13.156], [3.941, 4.18, -13.028], [4.05, 10.349, -13.026], [6.648, 2.198, -13.052], [-0.08, 4.16, -12.99], [5.255, 0.186, -13.011], [0.938, 0.007, -13.03], [1.29, 6.2, -12.95], [2.598, 2.062, -12.973], [5.474, 6.356, -12.874], [2.453, 8.465, -12.646], [0.232, 10.097, -12.883], [7.101, 11.662, -12.063], [3.086, 12.348, -11.926], [6.138, 4.302, -11.844], [0.154, 7.984, -11.904], [4.72, 8.385, -11.734], [1.989, 4.193, -11.719], [0.317, 1.928, -11.406], [4.634, 2.091, -11.239], [1.905, 10.208, -10.661], [6.352, 6.408, -10.197], [2.303, 6.607, -10.468], [6.056, 10.224, -10.013], [3.7, 2.117, -8.686], [0.512, 2.038, -8.687], [3.848, 10.379, -8.65], [0.038, 10.3, -8.684], [4.192, 6.313, -8.643], [8.518, 6.28, -8.699], [6.269, 2.09, -8.194], [0.096, -0.107, -7.33], [8.479, 4.234, -7.351], [8.35, 8.283, -7.257], [4.006, -0.045, -7.32], [4.085, 4.247, -7.317], [4.125, 8.358, -7.242], [6.212, 0.035, -6.048], [6.283, 4.12, -6.047], [6.239, 8.318, -5.942], [2.051, -0.005, -5.861], [2.114, 4.164, -5.874], [2.078, 8.305, -5.876], [6.233, 10.389, -4.298], [6.233, 2.078, -4.298], [6.233, 6.233, -4.298], [2.078, 10.389, -4.298], [2.078, 2.078, -4.298], [2.078, 6.233, -4.298], [0.0, 10.389, -2.695], [0.0, 2.078, -2.695], [0.0, 6.233, -2.695], [4.156, 10.389, -2.695], [4.156, 2.078, -2.695], [4.156, 6.233, -2.695], [0.0, 0.0, -1.348], [8.311, 4.156, -1.348], [8.311, 8.311, -1.348], [4.156, 0.0, -1.348], [4.156, 4.156, -1.348], [4.156, 8.311, -1.348], [6.233, 0.0, 0.0], [6.233, 4.156, 0.0], [6.233, 8.311, 0.0], [2.078, 0.0, 0.0], [2.078, 4.156, 0.0], [2.078, 8.311, 0.0], [6.233, 10.389, 1.603], [6.233, 2.078, 1.603], [6.233, 6.233, 1.603], [2.078, 10.389, 1.603], [2.078, 2.078, 1.603], [2.078, 6.233, 1.603], [0.0, 10.389, 3.206], [0.0, 2.078, 3.206], [0.0, 6.233, 3.206], [4.156, 10.389, 3.206], [4.156, 2.078, 3.206], [4.156, 6.233, 3.206], [0.0, 0.0, 4.554], [8.311, 4.156, 4.554], [8.311, 8.311, 4.554], [4.156, 0.0, 4.554], [4.156, 4.156, 4.554], [4.156, 8.311, 4.554], [6.241, 0.062, 5.947], [6.212, 4.205, 5.976], [6.259, 8.264, 5.858], [2.07, -0.008, 5.914], [2.029, 4.169, 5.946], [2.104, 8.285, 5.854], [1.448, 6.278, 7.433], [6.416, 10.366, 7.397], [2.201, 10.351, 7.47], [2.026, 2.07, 7.551], [6.247, 2.11, 7.643], [6.026, 6.32, 7.669], [4.339, 9.898, 8.998], [0.124, 9.83, 9.007], [3.926, 1.286, 9.321], [0.101, 1.408, 9.458], [2.89, 5.469, 9.706], [0.339, 7.31, 9.742], [4.668, 7.402, 9.934], [7.026, 4.792, 10.016], [5.724, 2.663, 10.15], [3.266, 11.652, 10.164], [0.698, 11.433, 10.879], [3.505, 3.102, 11.022], [5.451, 11.364, 11.004], [2.009, 1.082, 11.062], [0.928, 5.259, 11.155], [8.049, 2.975, 11.139], [4.927, 5.046, 11.168], [6.931, 0.753, 11.137], [6.727, 6.938, 11.184], [2.426, 7.225, 11.187], [7.918, 9.155, 11.193], [3.946, 9.402, 11.235], [4.498, 0.961, 12.062], [4.546, 7.231, 12.395], [1.758, 9.356, 12.368], [3.043, 11.384, 12.407], [7.161, 4.943, 12.446], [5.931, 2.932, 12.43], [0.405, 7.254, 12.443], [5.954, 9.093, 12.401], [1.703, 3.164, 12.498], [7.232, 11.205, 12.485], [2.991, 5.227, 12.534], [0.334, 1.075, 12.602], [3.858, 3.027, 13.556], [5.085, 11.363, 13.541], [1.026, 11.393, 13.564], [2.483, 0.97, 13.558], [6.494, 0.925, 13.593], [0.925, 5.187, 13.657], [5.121, 5.146, 13.648], [6.628, 7.117, 13.661], [2.437, 7.229, 13.663], [3.797, 9.274, 13.625], [8.007, 9.229, 13.632], [7.938, 3.023, 13.693], [5.861, 3.044, 14.871], [5.884, 9.271, 14.8], [3.046, 5.069, 14.87], [0.323, 0.942, 14.868], [3.078, 11.348, 14.846], [0.364, 7.225, 14.919], [4.478, 0.964, 14.811], [4.516, 7.197, 14.86], [1.726, 3.04, 14.877], [7.242, 11.338, 14.859], [1.732, 9.292, 14.84], [7.218, 5.106, 14.899], [5.174, 11.339, 16.037], [5.142, 5.135, 16.078], [2.4, 0.976, 16.046], [7.934, 9.297, 16.062], [2.449, 7.159, 16.099], [7.949, 3.011, 16.114], [6.547, 0.949, 16.058], [6.58, 7.204, 16.109], [3.792, 3.034, 16.078], [1.012, 11.352, 16.066], [3.8, 9.258, 16.057], [0.992, 5.114, 16.106], [4.471, 0.943, 17.27], [4.514, 7.216, 17.332], [1.729, 3.054, 17.326], [7.242, 11.356, 17.296], [1.7, 9.246, 17.268], [7.226, 5.086, 17.31], [3.091, 11.344, 17.276], [3.083, 5.111, 17.308], [0.321, 0.954, 17.303], [5.86, 9.279, 17.27], [0.345, 7.182, 17.324], [5.871, 3.031, 17.315], [3.76, 9.291, 18.498], [3.818, 2.988, 18.552], [1.004, 11.31, 18.512], [6.588, 7.142, 18.574], [0.978, 5.122, 18.554], [6.536, 0.982, 18.512], [5.165, 11.352, 18.5], [5.145, 5.095, 18.505], [2.391, 0.946, 18.493], [7.92, 9.242, 18.493], [2.428, 7.179, 18.53], [7.962, 3.024, 18.55], [3.073, 11.367, 19.711], [3.054, 5.052, 19.712], [0.318, 0.903, 19.711], [5.824, 9.236, 19.703], [0.376, 7.207, 19.782], [5.904, 3.075, 19.803], [1.683, 9.26, 19.713], [1.738, 3.022, 19.775], [7.24, 11.331, 19.736], [4.517, 7.211, 19.761], [7.241, 5.107, 19.754], [4.478, 0.978, 19.736]]}, "structure_relaxed_in_r2scan": {"lattice_angstrom": [[8.311, 0.0, 0.0], [0.0, 12.467, 0.0], [-1.573, -3.286, 36.434]], "species": ["Ni", "Ni", "Ni", "Ni", "Ni", "Ni", "Ni", "Ni", "Ni", "Ni", "Ni", "Ni", "Si", "Si", "Si", "Si", "Ni", "Si", "Ni", "Ni", "Ni", "Ni", "Si", "Ni", "Ni", "Ni", "Ni", "Ni", "Ni", "Ni", "Ni", "Ni", "Ni", "Ni", "Ni", "Ni", "As", "As", "As", "As", "As", "As", "In", "In", "In", "In", "In", "In", "As", "As", "As", "As", "As", "As", "In", "Al", "Al", "Al", "Al", "Al", "Al", "As", "As", "As", "As", "As", "As", "In", "In", "In", "In", "In", "In", "As", "As", "As", "As", "As", "As", "Al", "Al", "Al", "Al", "Al", "Al", "As", "As", "As", "As", "As", "As", "In", "In", "In", "In", "In", "In", "As", "As", "As", "As", "As", "As", "Al", "Al", "Al", "Al", "Al", "Al", "As", "As", "As", "As", "As", "As", "In", "In", "In", "In", "In", "In", "As", "As", "As", "As", "As", "Al", "Al", "As", "Ni", "Ni", "Al", "Al", "Al", "Ni", "Ni", "Ni", "Ni", "Ni", "Ni", "Ni", "Ni", "Ni", "Ni", "Ni", "Ni", "Si", "Ni", "Si", "Si", "Si", "Ni", "Ni", "Si", "Si", "Ni", "Ni", "Ni", "Ni", "Ni", "Ni", "Ni", "Ni", "Ni", "Ni", "Ni", "Ni", "Ni", "Ni", "Ni", "Ni", "Ni", "Ni", "Si", "Si", "Si", "Si", "Si", "Si", "Ni", "Ni", "Ni", "Ni", "Ni", "Ni", "Ni", "Ni", "Ni", "Ni", "Ni", "Ni", "Ni", "Ni", "Ni", "Ni", "Ni", "Ni", "Si", "Si", "Si", "Si", "Si", "Si", "Ni", "Ni", "Ni", "Ni", "Ni", "Ni", "Ni", "Ni", "Ni", "Ni", "Ni", "Ni", "Ni", "Ni", "Ni", "Ni", "Ni", "Ni", "Si", "Si", "Si", "Si", "Si", "Si"], "cartesian_positions_angstrom": [[3.94, 4.304, -15.447], [6.717, 8.558, -15.584], [-0.215, 4.243, -15.469], [6.672, 2.213, -15.479], [5.245, 0.16, -15.468], [1.171, 0.118, -15.521], [1.305, 6.208, -15.43], [4.084, 10.435, -15.465], [2.543, 8.429, -15.382], [5.436, 6.366, -15.376], [2.595, 2.14, -15.456], [-0.051, 10.462, -15.363], [7.346, 0.246, -14.41], [1.879, 4.167, -14.297], [4.601, 8.349, -14.401], [1.975, 10.396, -14.228], [0.452, 8.159, -14.295], [4.6, 2.205, -14.304], [0.44, 2.144, -14.29], [6.022, 4.282, -14.236], [3.169, -0.026, -14.25], [3.362, 6.402, -14.146], [7.481, 6.215, -14.195], [6.206, 10.66, -14.201], [6.536, 8.439, -13.252], [3.904, 4.188, -12.957], [4.077, 10.266, -13.046], [6.568, 2.215, -12.983], [-0.154, 4.166, -12.974], [5.262, 0.118, -12.98], [0.927, -0.051, -13.079], [1.272, 6.17, -12.931], [2.502, 2.092, -12.998], [5.477, 6.273, -12.791], [2.418, 8.414, -12.609], [0.129, 10.075, -12.874], [7.15, 11.742, -11.953], [3.077, 12.172, -11.943], [6.13, 4.246, -11.718], [0.038, 7.955, -11.898], [4.73, 8.337, -11.723], [1.906, 4.187, -11.651], [0.335, 1.856, -11.424], [4.397, 2.016, -11.3], [1.878, 10.104, -10.601], [6.368, 6.513, -10.112], [2.347, 6.648, -10.485], [6.088, 10.097, -9.999], [3.869, 2.122, -8.644], [0.438, 2.043, -8.669], [3.886, 10.408, -8.64], [0.034, 10.323, -8.628], [4.189, 6.299, -8.6], [8.567, 6.258, -8.67], [6.348, 2.94, -9.208], [-0.016, -0.028, -7.304], [8.495, 4.199, -7.303], [8.352, 8.276, -7.242], [4.104, 0.007, -7.295], [4.163, 4.218, -7.27], [4.144, 8.371, -7.239], [6.206, 0.001, -5.946], [6.32, 4.16, -5.97], [6.246, 8.315, -5.911], [2.045, 0.005, -5.901], [2.154, 4.16, -5.855], [2.09, 8.31, -5.868], [6.233, 10.389, -4.298], [6.233, 2.078, -4.298], [6.233, 6.233, -4.298], [2.078, 10.389, -4.298], [2.078, 2.078, -4.298], [2.078, 6.233, -4.298], [0.0, 10.389, -2.695], [0.0, 2.078, -2.695], [0.0, 6.233, -2.695], [4.156, 10.389, -2.695], [4.156, 2.078, -2.695], [4.156, 6.233, -2.695], [0.0, 0.0, -1.348], [8.311, 4.156, -1.348], [8.311, 8.311, -1.348], [4.156, 0.0, -1.348], [4.156, 4.156, -1.348], [4.156, 8.311, -1.348], [6.233, 0.0, 0.0], [6.233, 4.156, 0.0], [6.233, 8.311, 0.0], [2.078, 0.0, 0.0], [2.078, 4.156, 0.0], [2.078, 8.311, 0.0], [6.233, 10.389, 1.603], [6.233, 2.078, 1.603], [6.233, 6.233, 1.603], [2.078, 10.389, 1.603], [2.078, 2.078, 1.603], [2.078, 6.233, 1.603], [0.0, 10.389, 3.206], [0.0, 2.078, 3.206], [0.0, 6.233, 3.206], [4.156, 10.389, 3.206], [4.156, 2.078, 3.206], [4.156, 6.233, 3.206], [0.0, 0.0, 4.554], [8.311, 4.156, 4.554], [8.311, 8.311, 4.554], [4.156, 0.0, 4.554], [4.156, 4.156, 4.554], [4.156, 8.311, 4.554], [6.244, 0.048, 5.957], [6.208, 4.202, 5.962], [6.256, 8.266, 5.863], [2.072, -0.017, 5.921], [2.035, 4.164, 5.944], [2.104, 8.262, 5.835], [1.424, 6.271, 7.442], [6.432, 10.353, 7.436], [2.233, 10.316, 7.453], [2.014, 2.062, 7.559], [6.236, 2.116, 7.651], [6.059, 6.297, 7.694], [4.352, 9.909, 9.013], [0.182, 9.854, 9.022], [3.918, 1.316, 9.331], [0.067, 1.515, 9.475], [2.883, 5.494, 9.702], [0.358, 7.363, 9.747], [4.67, 7.406, 9.94], [7.043, 4.817, 9.952], [5.706, 2.685, 10.185], [3.276, 11.668, 10.193], [0.721, 11.444, 10.909], [3.484, 3.157, 11.005], [5.462, 11.411, 11.027], [2.016, 1.121, 11.052], [0.899, 5.311, 11.162], [8.023, 3.04, 11.179], [4.95, 5.081, 11.191], [6.958, 0.781, 11.148], [6.744, 6.933, 11.176], [2.436, 7.235, 11.212], [7.894, 9.189, 11.213], [3.937, 9.415, 11.231], [4.483, 1.012, 12.013], [4.564, 7.257, 12.398], [1.749, 9.37, 12.371], [3.049, 11.39, 12.429], [7.155, 4.982, 12.467], [5.921, 2.991, 12.445], [0.408, 7.29, 12.462], [5.95, 9.118, 12.434], [1.702, 3.204, 12.5], [7.238, 11.23, 12.51], [2.995, 5.263, 12.544], [0.345, 1.106, 12.609], [3.856, 3.029, 13.56], [5.082, 11.415, 13.556], [1.032, 11.413, 13.57], [2.484, 0.973, 13.543], [6.471, 0.98, 13.572], [0.925, 5.225, 13.654], [5.109, 5.152, 13.642], [6.645, 7.139, 13.661], [2.451, 7.258, 13.675], [3.802, 9.309, 13.623], [8.003, 9.252, 13.65], [7.938, 3.044, 13.697], [5.859, 3.068, 14.883], [5.874, 9.289, 14.804], [3.043, 5.083, 14.864], [0.312, 0.96, 14.856], [3.077, 11.366, 14.861], [0.372, 7.251, 14.93], [4.468, 0.986, 14.828], [4.524, 7.214, 14.871], [1.719, 3.065, 14.887], [7.233, 11.362, 14.876], [1.727, 9.316, 14.849], [7.216, 5.122, 14.898], [5.172, 11.35, 16.049], [5.142, 5.175, 16.06], [2.387, 1.006, 16.038], [7.928, 9.328, 16.061], [2.456, 7.171, 16.101], [7.954, 3.017, 16.121], [6.536, 0.965, 16.049], [6.585, 7.234, 16.123], [3.794, 3.061, 16.086], [1.005, 11.378, 16.069], [3.789, 9.278, 16.063], [0.99, 5.124, 16.102], [4.455, 0.952, 17.269], [4.523, 7.248, 17.336], [1.735, 3.076, 17.334], [7.239, 11.387, 17.304], [1.689, 9.254, 17.269], [7.224, 5.096, 17.301], [3.082, 11.364, 17.284], [3.078, 5.13, 17.299], [0.309, 0.972, 17.306], [5.85, 9.302, 17.271], [0.344, 7.193, 17.33], [5.871, 3.046, 17.326], [3.749, 9.317, 18.509], [3.819, 2.984, 18.57], [1.001, 11.311, 18.511], [6.587, 7.14, 18.597], [0.972, 5.143, 18.554], [6.521, 1.007, 18.511], [5.169, 11.364, 18.515], [5.13, 5.093, 18.465], [2.368, 0.969, 18.501], [7.895, 9.258, 18.484], [2.44, 7.189, 18.527], [7.976, 3.03, 18.562], [3.066, 11.411, 19.713], [3.048, 5.051, 19.702], [0.296, 0.887, 19.72], [5.809, 9.235, 19.719], [0.391, 7.235, 19.774], [5.915, 3.097, 19.806], [1.67, 9.269, 19.69], [1.738, 3.032, 19.786], [7.226, 11.342, 19.744], [4.508, 7.231, 19.745], [7.238, 5.107, 19.739], [4.455, 0.983, 19.736]]}}, {"contact_face": "(110)", "contact_strains_percent": [3.9, -2.1], "area_angstrom2": 103.6, "formula": "Al24As47In26Ni103Si30", "electron_barrier_eV": 0.44, "hole_barrier_eV": 0.92, "interface_energy_J_per_m2": 1.58, "depth_of_the_deepest_atom_whose_bonding_differs_from_the_bulks_angstrom": 4.2, "k_mesh": [4, 2, 1], "largest_force_eV_per_angstrom": 0.106, "relaxation_settled": true, "thickest_mixed_layer_angstrom": 0.2, "contact_atoms": 133, "contact_atoms_over_3.6_angstrom_from_the_semiconductors": 84, "structure_from_the_learned_potential": {"lattice_angstrom": [[4.156, 4.156, 0.0], [-12.467, 12.467, 0.0], [5.119, -2.544, 36.557]], "species": ["Ni", "Ni", "Ni", "Ni", "Ni", "Ni", "Ni", "Ni", "Ni", "Ni", "Ni", "Ni", "Si", "Si", "Si", "Ni", "Ni", "Ni", "Si", "Si", "Ni", "Si", "Ni", "Ni", "Ni", "Ni", "Ni", "Ni", "Ni", "Ni", "Ni", "Ni", "Ni", "Ni", "Ni", "Ni", "As", "As", "As", "As", "As", "As", "In", "In", "In", "In", "In", "In", "In", "As", "As", "As", "As", "As", "As", "In", "Al", "Al", "Al", "Al", "Al", "Al", "As", "As", "As", "As", "As", "As", "In", "In", "In", "In", "In", "In", "As", "As", "As", "As", "As", "As", "Al", "Al", "Al", "Al", "Al", "Al", "As", "As", "As", "As", "As", "As", "In", "In", "In", "In", "In", "In", "As", "As", "As", "As", "As", "As", "Al", "Al", "Al", "Al", "Al", "Al", "As", "As", "As", "As", "As", "As", "In", "In", "In", "In", "In", "In", "As", "As", "As", "As", "As", "Al", "Ni", "Al", "Al", "Al", "Al", "Al", "Ni", "Ni", "Ni", "Ni", "Ni", "Ni", "Ni", "Ni", "Ni", "Ni", "Ni", "Ni", "Si", "Si", "Si", "Ni", "Ni", "Si", "Si", "Ni", "Ni", "Ni", "Si", "Ni", "Ni", "Ni", "Ni", "Ni", "Ni", "Ni", "Ni", "Ni", "Ni", "Ni", "Ni", "Ni", "Ni", "Ni", "Ni", "Ni", "Ni", "Ni", "Si", "Si", "Si", "Si", "Si", "Si", "Ni", "Ni", "Ni", "Ni", "Ni", "Ni", "Ni", "Ni", "Ni", "Ni", "Ni", "Ni", "Ni", "Ni", "Ni", "Ni", "Ni", "Ni", "Si", "Si", "Si", "Si", "Si", "Si", "Ni", "Ni", "Ni", "Ni", "Ni", "Ni", "Ni", "Ni", "Ni", "Ni", "Ni", "Ni", "Ni", "Ni", "Ni", "Ni", "Ni", "Ni", "Si", "Si", "Si", "Si", "Si", "Si"], "cartesian_positions_angstrom": [[-4.096, 8.229, -15.718], [-10.366, 14.493, -15.544], [-7.194, 11.378, -15.563], [-7.594, 8.978, -15.596], [-3.768, 10.663, -15.603], [-4.503, 5.798, -15.618], [-0.69, 7.527, -15.613], [-6.873, 13.812, -15.516], [-10.726, 12.078, -15.503], [2.43, 4.461, -15.52], [-1.029, 5.12, -15.558], [-1.388, 2.71, -15.527], [-2.23, 9.094, -14.555], [-2.958, 4.244, -14.469], [0.552, 3.556, -14.401], [-6.003, 7.465, -14.536], [-2.655, 6.678, -14.435], [-8.772, 12.878, -14.369], [-5.627, 9.844, -14.406], [-8.451, 15.39, -14.356], [-5.261, 12.22, -14.36], [-9.112, 10.501, -14.323], [0.178, 1.177, -14.295], [0.818, 6.02, -14.291], [-4.118, 8.314, -13.288], [-10.206, 14.453, -13.127], [-7.18, 11.334, -13.097], [-0.8, 7.628, -13.143], [-6.803, 13.768, -13.049], [-7.432, 8.966, -13.09], [-1.273, 5.258, -13.081], [-3.544, 10.679, -13.088], [-4.781, 5.885, -13.103], [-1.381, 2.802, -13.052], [2.342, 4.461, -13.045], [-10.77, 12.035, -13.01], [-8.739, 12.733, -11.999], [0.341, 4.112, -11.892], [-5.172, 12.158, -12.009], [-5.85, 7.693, -11.925], [-3.178, 4.43, -11.938], [-2.416, 8.831, -11.852], [0.368, 1.395, -11.542], [-8.683, 15.342, -11.288], [-9.86, 10.483, -10.876], [-6.416, 10.147, -10.682], [-1.879, 6.429, -10.628], [1.69, 6.215, -10.768], [-6.23, 6.263, -9.667], [-0.366, 2.031, -8.662], [-8.293, 10.35, -8.737], [-7.86, 14.615, -8.648], [0.005, 6.279, -8.699], [-4.432, 10.335, -8.654], [-3.876, 6.273, -8.635], [-10.354, 14.559, -8.272], [-4.188, 12.419, -7.332], [-8.161, 12.401, -7.353], [0.023, 8.359, -7.303], [-4.155, 8.311, -7.236], [0.014, 0.021, -7.198], [-0.141, 4.22, -7.336], [-6.201, 12.476, -5.907], [-10.297, 12.515, -5.972], [-2.047, 8.325, -5.928], [-6.273, 8.299, -5.94], [2.006, 4.108, -5.973], [-2.105, 4.146, -5.897], [-6.233, 10.389, -4.298], [-6.233, 14.545, -4.298], [-2.078, 6.233, -4.298], [-6.233, 6.233, -4.298], [2.078, 2.078, -4.298], [2.078, 6.233, -4.298], [-4.156, 10.389, -2.695], [-8.311, 10.389, -2.695], [0.0, 6.233, -2.695], [-4.156, 6.233, -2.695], [-8.311, 14.545, -2.695], [0.0, 2.078, -2.695], [-4.156, 12.467, -1.348], [-8.311, 12.467, -1.348], [0.0, 8.311, -1.348], [-4.156, 8.311, -1.348], [0.0, 0.0, -1.348], [0.0, 4.156, -1.348], [-6.233, 12.467, 0.0], [-10.389, 12.467, 0.0], [-2.078, 8.311, 0.0], [-6.233, 8.311, 0.0], [2.078, 4.156, 0.0], [-2.078, 4.156, 0.0], [-6.233, 10.389, 1.603], [-6.233, 14.545, 1.603], [-2.078, 6.233, 1.603], [-6.233, 6.233, 1.603], [2.078, 2.078, 1.603], [2.078, 6.233, 1.603], [-4.156, 10.389, 3.206], [-8.311, 10.389, 3.206], [0.0, 6.233, 3.206], [-4.156, 6.233, 3.206], [-8.311, 14.545, 3.206], [0.0, 2.078, 3.206], [-4.156, 12.467, 4.554], [-8.311, 12.467, 4.554], [0.0, 8.311, 4.554], [-4.156, 8.311, 4.554], [0.0, 0.0, 4.554], [0.0, 4.156, 4.554], [-6.254, 12.36, 5.838], [-10.418, 12.346, 5.903], [-2.079, 8.296, 5.99], [-6.218, 8.287, 5.942], [2.09, 4.222, 5.894], [-2.053, 4.365, 5.938], [1.915, 2.053, 7.317], [-6.418, 14.357, 7.478], [2.13, 6.384, 7.401], [-5.844, 6.244, 7.584], [-6.252, 10.327, 7.604], [-2.261, 6.38, 7.888], [-8.628, 9.154, 9.221], [-8.805, 13.862, 9.217], [0.05, 2.134, 9.173], [0.353, 6.89, 9.239], [-3.574, 10.371, 9.805], [-4.14, 7.827, 9.863], [-6.658, 13.668, 9.952], [-4.574, 5.175, 9.991], [-0.974, 4.729, 10.041], [-7.003, 11.151, 10.073], [2.566, 4.19, 10.101], [-10.482, 11.906, 10.12], [-4.95, 11.923, 11.088], [-2.612, 6.359, 11.075], [-8.395, 15.115, 11.166], [-5.419, 9.475, 11.225], [0.351, 0.9, 11.177], [-5.958, 7.062, 11.226], [0.576, 3.292, 11.152], [0.943, 5.695, 11.174], [-2.922, 3.908, 11.186], [-8.557, 12.686, 11.266], [-8.911, 10.229, 11.275], [-2.384, 8.818, 11.268], [-7.37, 8.703, 12.455], [-6.693, 13.549, 12.432], [-0.699, 7.265, 12.385], [-4.463, 5.468, 12.435], [-7.02, 11.097, 12.472], [-1.313, 2.426, 12.392], [-10.244, 14.224, 12.42], [-1.003, 4.854, 12.436], [-10.557, 11.817, 12.486], [2.526, 4.168, 12.465], [-4.097, 7.911, 12.543], [-3.671, 10.456, 12.587], [-5.197, 12.032, 13.643], [-8.329, 15.077, 13.63], [-2.553, 6.408, 13.609], [0.301, 0.879, 13.619], [0.604, 3.289, 13.604], [0.941, 5.713, 13.606], [-8.628, 12.663, 13.675], [-5.562, 9.552, 13.724], [-2.882, 3.971, 13.638], [-8.988, 10.273, 13.701], [-5.91, 7.095, 13.724], [-2.178, 8.829, 13.708], [-10.25, 14.208, 14.837], [-6.76, 13.544, 14.894], [-1.288, 2.414, 14.824], [-4.044, 7.963, 14.95], [-0.616, 7.246, 14.838], [-7.468, 8.677, 14.911], [-10.579, 11.795, 14.893], [-7.103, 11.114, 14.916], [2.545, 4.156, 14.856], [-4.403, 5.519, 14.886], [-0.952, 4.831, 14.846], [-3.678, 10.404, 14.943], [-8.682, 12.652, 16.11], [-5.225, 11.954, 16.112], [0.308, 0.865, 16.057], [-2.491, 6.386, 16.074], [0.967, 5.698, 16.032], [-5.95, 7.107, 16.154], [-9.021, 10.222, 16.141], [-5.584, 9.531, 16.161], [-8.35, 15.071, 16.084], [-2.86, 3.964, 16.073], [0.635, 3.283, 16.046], [-2.131, 8.821, 16.137], [-10.601, 11.775, 17.321], [-7.135, 11.1, 17.362], [2.549, 4.157, 17.272], [-4.386, 5.551, 17.326], [-0.934, 4.832, 17.267], [-3.684, 10.399, 17.374], [-6.787, 13.517, 17.332], [-7.487, 8.674, 17.359], [-10.254, 14.198, 17.286], [-0.584, 7.27, 17.29], [-1.264, 2.418, 17.246], [-4.034, 7.976, 17.365], [-9.048, 10.231, 18.585], [-5.591, 9.545, 18.603], [-8.357, 15.07, 18.535], [-2.834, 3.999, 18.512], [0.654, 3.298, 18.487], [-2.124, 8.846, 18.565], [-5.236, 11.966, 18.568], [-5.926, 7.113, 18.592], [-8.709, 12.643, 18.56], [0.972, 5.734, 18.442], [0.3, 0.865, 18.494], [-2.478, 6.426, 18.52], [-6.812, 13.507, 19.772], [-7.494, 8.667, 19.805], [-10.275, 14.191, 19.719], [-0.565, 7.269, 19.734], [-1.259, 2.419, 19.642], [-4.024, 7.998, 19.806], [-7.148, 11.087, 19.814], [-3.671, 10.4, 19.793], [-10.618, 11.768, 19.795], [-0.918, 4.85, 19.681], [2.544, 4.142, 19.711], [-4.362, 5.553, 19.757]]}, "structure_relaxed_in_r2scan": {"lattice_angstrom": [[4.156, 4.156, 0.0], [-12.467, 12.467, 0.0], [5.069, -2.552, 36.555]], "species": ["Ni", "Ni", "Ni", "Ni", "Ni", "Ni", "Ni", "Ni", "Ni", "Ni", "Ni", "Ni", "Si", "Si", "Si", "Ni", "Ni", "Ni", "Si", "Si", "Ni", "Si", "Ni", "Ni", "Ni", "Ni", "Ni", "Ni", "Ni", "Ni", "Ni", "Ni", "Ni", "Ni", "Ni", "Ni", "As", "As", "As", "As", "As", "As", "In", "In", "In", "In", "In", "In", "In", "As", "As", "As", "As", "As", "As", "In", "Al", "Al", "Al", "Al", "Al", "Al", "As", "As", "As", "As", "As", "As", "In", "In", "In", "In", "In", "In", "As", "As", "As", "As", "As", "As", "Al", "Al", "Al", "Al", "Al", "Al", "As", "As", "As", "As", "As", "As", "In", "In", "In", "In", "In", "In", "As", "As", "As", "As", "As", "As", "Al", "Al", "Al", "Al", "Al", "Al", "As", "As", "As", "As", "As", "As", "In", "In", "In", "In", "In", "In", "As", "As", "As", "As", "As", "Al", "Ni", "Al", "Al", "Al", "Al", "Al", "Ni", "Ni", "Ni", "Ni", "Ni", "Ni", "Ni", "Ni", "Ni", "Ni", "Ni", "Ni", "Si", "Si", "Si", "Ni", "Ni", "Si", "Si", "Ni", "Ni", "Ni", "Si", "Ni", "Ni", "Ni", "Ni", "Ni", "Ni", "Ni", "Ni", "Ni", "Ni", "Ni", "Ni", "Ni", "Ni", "Ni", "Ni", "Ni", "Ni", "Ni", "Si", "Si", "Si", "Si", "Si", "Si", "Ni", "Ni", "Ni", "Ni", "Ni", "Ni", "Ni", "Ni", "Ni", "Ni", "Ni", "Ni", "Ni", "Ni", "Ni", "Ni", "Ni", "Ni", "Si", "Si", "Si", "Si", "Si", "Si", "Ni", "Ni", "Ni", "Ni", "Ni", "Ni", "Ni", "Ni", "Ni", "Ni", "Ni", "Ni", "Ni", "Ni", "Ni", "Ni", "Ni", "Ni", "Si", "Si", "Si", "Si", "Si", "Si"], "cartesian_positions_angstrom": [[-4.05, 8.248, -15.724], [-10.335, 14.503, -15.66], [-7.114, 11.38, -15.559], [-7.511, 8.98, -15.596], [-3.698, 10.666, -15.602], [-4.44, 5.8, -15.639], [-0.634, 7.533, -15.651], [-6.816, 13.855, -15.477], [-10.691, 12.114, -15.596], [2.449, 4.454, -15.53], [-0.98, 5.109, -15.553], [-1.373, 2.721, -15.556], [-2.162, 9.107, -14.56], [-2.934, 4.268, -14.466], [0.595, 3.538, -14.397], [-5.923, 7.434, -14.515], [-2.586, 6.7, -14.474], [-8.72, 12.831, -14.428], [-5.541, 9.83, -14.414], [-8.406, 15.407, -14.476], [-5.179, 12.209, -14.382], [-9.018, 10.459, -14.318], [0.19, 1.199, -14.364], [0.843, 6.018, -14.287], [-4.03, 8.291, -13.299], [-10.115, 14.441, -13.315], [-7.099, 11.32, -13.097], [-0.72, 7.618, -13.182], [-6.73, 13.733, -13.01], [-7.355, 8.958, -13.108], [-1.317, 5.29, -13.035], [-3.497, 10.666, -13.068], [-4.626, 5.843, -13.11], [-1.373, 2.831, -13.046], [2.343, 4.488, -13.026], [-10.694, 11.959, -13.178], [-8.715, 12.628, -12.046], [0.332, 4.215, -11.862], [-5.103, 12.196, -12.025], [-5.765, 7.665, -11.943], [-3.108, 4.214, -11.842], [-2.322, 8.848, -11.859], [0.444, 1.405, -11.767], [-8.6, 15.342, -11.504], [-10.036, 10.475, -10.696], [-6.478, 10.163, -10.716], [-1.932, 6.386, -10.614], [1.955, 6.133, -10.485], [-6.242, 6.284, -9.691], [-0.415, 2.099, -8.343], [-8.298, 10.358, -8.705], [-8.105, 14.604, -8.574], [-0.045, 6.264, -8.686], [-4.453, 10.35, -8.672], [-3.907, 6.277, -8.607], [-10.553, 14.264, -9.412], [-4.232, 12.425, -7.316], [-8.284, 12.429, -7.302], [0.008, 8.343, -7.296], [-4.178, 8.33, -7.239], [-0.079, -0.014, -7.119], [-0.104, 4.255, -7.221], [-6.255, 12.469, -5.901], [-10.372, 12.47, -5.919], [-2.071, 8.333, -5.917], [-6.295, 8.298, -5.929], [1.975, 4.142, -5.866], [-2.14, 4.171, -5.861], [-6.233, 10.389, -4.298], [-6.233, 14.545, -4.298], [-2.078, 6.233, -4.298], [-6.233, 6.233, -4.298], [2.078, 2.078, -4.298], [2.078, 6.233, -4.298], [-4.156, 10.389, -2.695], [-8.311, 10.389, -2.695], [0.0, 6.233, -2.695], [-4.156, 6.233, -2.695], [-8.311, 14.545, -2.695], [0.0, 2.078, -2.695], [-4.156, 12.467, -1.348], [-8.311, 12.467, -1.348], [0.0, 8.311, -1.348], [-4.156, 8.311, -1.348], [0.0, 0.0, -1.348], [0.0, 4.156, -1.348], [-6.233, 12.467, 0.0], [-10.389, 12.467, 0.0], [-2.078, 8.311, 0.0], [-6.233, 8.311, 0.0], [2.078, 4.156, 0.0], [-2.078, 4.156, 0.0], [-6.233, 10.389, 1.603], [-6.233, 14.545, 1.603], [-2.078, 6.233, 1.603], [-6.233, 6.233, 1.603], [2.078, 2.078, 1.603], [2.078, 6.233, 1.603], [-4.156, 10.389, 3.206], [-8.311, 10.389, 3.206], [0.0, 6.233, 3.206], [-4.156, 6.233, 3.206], [-8.311, 14.545, 3.206], [0.0, 2.078, 3.206], [-4.156, 12.467, 4.554], [-8.311, 12.467, 4.554], [0.0, 8.311, 4.554], [-4.156, 8.311, 4.554], [0.0, 0.0, 4.554], [0.0, 4.156, 4.554], [-6.248, 12.352, 5.823], [-10.41, 12.344, 5.901], [-2.086, 8.28, 5.97], [-6.218, 8.274, 5.935], [2.094, 4.217, 5.91], [-2.051, 4.375, 5.938], [1.893, 2.038, 7.33], [-6.408, 14.342, 7.47], [2.106, 6.396, 7.418], [-5.871, 6.221, 7.599], [-6.211, 10.322, 7.605], [-2.321, 6.392, 7.924], [-8.629, 9.148, 9.23], [-8.817, 13.887, 9.226], [0.033, 2.117, 9.184], [0.334, 6.909, 9.246], [-3.577, 10.398, 9.823], [-4.135, 7.858, 9.889], [-6.675, 13.684, 9.929], [-4.574, 5.179, 9.964], [-0.974, 4.746, 10.041], [-7.028, 11.147, 10.039], [2.577, 4.186, 10.089], [-10.497, 11.904, 10.116], [-5.008, 11.94, 11.09], [-2.621, 6.352, 11.064], [-8.392, 15.112, 11.179], [-5.446, 9.475, 11.22], [0.368, 0.912, 11.188], [-5.929, 7.032, 11.221], [0.583, 3.292, 11.14], [0.968, 5.698, 11.18], [-2.903, 3.9, 11.17], [-8.562, 12.689, 11.253], [-8.943, 10.234, 11.282], [-2.356, 8.807, 11.286], [-7.369, 8.694, 12.436], [-6.694, 13.538, 12.423], [-0.709, 7.262, 12.371], [-4.452, 5.445, 12.433], [-7.05, 11.087, 12.466], [-1.316, 2.435, 12.388], [-10.238, 14.227, 12.432], [-0.998, 4.868, 12.441], [-10.566, 11.833, 12.483], [2.525, 4.166, 12.453], [-4.095, 7.91, 12.546], [-3.678, 10.482, 12.559], [-5.216, 12.047, 13.616], [-8.332, 15.088, 13.625], [-2.546, 6.414, 13.604], [0.288, 0.884, 13.614], [0.598, 3.289, 13.581], [0.951, 5.708, 13.606], [-8.629, 12.674, 13.654], [-5.557, 9.55, 13.691], [-2.876, 3.966, 13.624], [-9.014, 10.285, 13.703], [-5.902, 7.096, 13.717], [-2.196, 8.847, 13.707], [-10.257, 14.211, 14.815], [-6.773, 13.546, 14.887], [-1.288, 2.425, 14.811], [-4.039, 7.963, 14.946], [-0.615, 7.257, 14.814], [-7.472, 8.679, 14.879], [-10.586, 11.791, 14.888], [-7.106, 11.11, 14.888], [2.54, 4.161, 14.851], [-4.404, 5.522, 14.87], [-0.958, 4.838, 14.847], [-3.678, 10.413, 14.92], [-8.699, 12.652, 16.082], [-5.229, 11.953, 16.069], [0.305, 0.872, 16.036], [-2.488, 6.389, 16.065], [0.963, 5.707, 16.021], [-5.941, 7.116, 16.156], [-9.026, 10.216, 16.128], [-5.58, 9.539, 16.123], [-8.363, 15.073, 16.066], [-2.86, 3.969, 16.059], [0.637, 3.288, 16.02], [-2.122, 8.821, 16.133], [-10.611, 11.776, 17.297], [-7.145, 11.104, 17.332], [2.545, 4.162, 17.252], [-4.379, 5.555, 17.32], [-0.932, 4.835, 17.256], [-3.673, 10.404, 17.35], [-6.802, 13.522, 17.313], [-7.489, 8.677, 17.311], [-10.26, 14.202, 17.275], [-0.579, 7.271, 17.276], [-1.264, 2.419, 17.231], [-4.03, 7.979, 17.358], [-9.063, 10.241, 18.572], [-5.579, 9.532, 18.548], [-8.365, 15.076, 18.519], [-2.823, 4.003, 18.506], [0.652, 3.301, 18.466], [-2.119, 8.846, 18.567], [-5.241, 11.975, 18.498], [-5.912, 7.104, 18.612], [-8.726, 12.65, 18.531], [0.973, 5.737, 18.434], [0.297, 0.868, 18.467], [-2.465, 6.431, 18.518], [-6.835, 13.511, 19.744], [-7.5, 8.675, 19.735], [-10.278, 14.201, 19.702], [-0.551, 7.282, 19.724], [-1.257, 2.42, 19.627], [-4.01, 8.0, 19.822], [-7.171, 11.101, 19.751], [-3.668, 10.41, 19.752], [-10.636, 11.77, 19.773], [-0.906, 4.845, 19.678], [2.547, 4.14, 19.683], [-4.345, 5.558, 19.738]]}}, {"contact_face": "(110)", "contact_strains_percent": [5.5, -3.6], "area_angstrom2": 86.3, "formula": "Al20As40In20Ni86Si25", "electron_barrier_eV": 0.51, "hole_barrier_eV": 0.85, "interface_energy_J_per_m2": 1.4, "depth_of_the_deepest_atom_whose_bonding_differs_from_the_bulks_angstrom": 4.4, "k_mesh": [6, 2, 1], "largest_force_eV_per_angstrom": 0.061, "relaxation_settled": true, "thickest_mixed_layer_angstrom": 0.2, "contact_atoms": 111, "contact_atoms_over_3.6_angstrom_from_the_semiconductors": 70, "structure_from_the_learned_potential": {"lattice_angstrom": [[4.156, 4.156, 0.0], [-12.467, 8.311, 0.0], [1.911, 0.322, 36.455]], "species": ["Ni", "Ni", "Ni", "Ni", "Ni", "Ni", "Ni", "Ni", "Ni", "Ni", "Si", "Si", "Ni", "Si", "Ni", "Si", "Si", "Ni", "Ni", "Ni", "Ni", "Ni", "Ni", "Ni", "Ni", "Ni", "Ni", "Ni", "Ni", "Ni", "As", "As", "As", "As", "As", "As", "In", "In", "In", "In", "In", "As", "As", "As", "As", "As", "Al", "Al", "Al", "Al", "Al", "As", "As", "As", "As", "As", "In", "In", "In", "In", "In", "As", "As", "As", "As", "As", "Al", "Al", "Al", "Al", "Al", "As", "As", "As", "As", "As", "In", "In", "In", "In", "In", "As", "As", "As", "As", "As", "Al", "Al", "Al", "Al", "Al", "As", "As", "As", "As", "As", "In", "In", "In", "In", "In", "As", "As", "As", "As", "Al", "Ni", "Al", "Al", "Al", "Al", "Ni", "Ni", "Ni", "Ni", "Ni", "Ni", "Ni", "Ni", "Ni", "Ni", "Ni", "Si", "Ni", "Si", "Si", "Ni", "Ni", "Si", "Si", "Ni", "Ni", "Ni", "Ni", "Ni", "Ni", "Ni", "Ni", "Ni", "Ni", "Ni", "Ni", "Ni", "Ni", "Ni", "Ni", "Si", "Si", "Si", "Si", "Si", "Ni", "Ni", "Ni", "Ni", "Ni", "Ni", "Ni", "Ni", "Ni", "Ni", "Ni", "Ni", "Ni", "Ni", "Ni", "Si", "Si", "Si", "Si", "Si", "Ni", "Ni", "Ni", "Ni", "Ni", "Ni", "Ni", "Ni", "Ni", "Ni", "Ni", "Ni", "Ni", "Ni", "Ni", "Si", "Si", "Si", "Si", "Si"], "cartesian_positions_angstrom": [[-8.3, 8.442, -15.567], [-2.031, 4.239, -15.442], [-7.855, 10.943, -15.482], [-8.753, 5.984, -15.484], [-5.371, 5.084, -15.458], [-4.965, 7.59, -15.462], [0.765, 1.044, -15.416], [-1.677, 6.775, -15.386], [1.212, 3.472, -15.359], [-2.336, 1.743, -15.31], [-10.19, 7.657, -14.397], [-0.2, 5.194, -14.296], [-6.453, 9.205, -14.349], [3.207, 4.223, -14.274], [-9.686, 10.044, -14.317], [-6.881, 6.761, -14.262], [-3.572, 6.08, -14.243], [-3.91, 3.392, -14.21], [-3.154, 8.543, -14.237], [-0.599, 2.709, -13.878], [-8.334, 8.36, -13.13], [-2.18, 4.618, -13.012], [-5.319, 5.197, -12.985], [-7.661, 10.909, -12.986], [-8.87, 5.976, -12.959], [-11.532, 9.205, -12.921], [1.648, 3.244, -12.886], [-5.104, 7.632, -12.928], [-1.763, 6.982, -12.852], [1.458, 5.835, -12.72], [-0.2, 4.136, -11.921], [-3.202, 8.553, -11.851], [-3.89, 3.594, -11.847], [-6.607, 9.028, -11.815], [3.237, 4.413, -11.693], [-10.024, 7.819, -11.693], [-5.91, 6.421, -10.628], [1.983, 2.059, -10.544], [-2.127, 6.1, -10.457], [-2.163, 2.093, -10.062], [-6.198, 10.374, -9.521], [-4.119, 6.213, -8.688], [0.061, 2.127, -8.635], [-7.968, 6.284, -8.615], [-8.564, 10.393, -8.555], [-0.155, 6.185, -8.592], [-8.293, 8.309, -7.206], [-4.181, 4.143, -7.295], [-4.057, 8.317, -7.308], [-0.047, 0.041, -7.261], [-0.022, 4.153, -7.22], [-10.412, 8.294, -5.917], [-6.206, 4.15, -5.896], [-6.164, 8.332, -5.936], [2.058, 4.173, -5.893], [-2.115, 4.144, -5.917], [-6.233, 10.389, -4.298], [-2.078, 6.233, -4.298], [-6.233, 6.233, -4.298], [-10.389, 10.389, -4.298], [-2.078, 2.078, -4.298], [-8.311, 6.233, -2.695], [0.0, 6.233, -2.695], [-4.156, 6.233, -2.695], [-8.311, 10.389, -2.695], [0.0, 2.078, -2.695], [-8.311, 8.311, -1.348], [-4.156, 4.156, -1.348], [-4.156, 8.311, -1.348], [0.0, 0.0, -1.348], [0.0, 4.156, -1.348], [-10.389, 8.311, 0.0], [-6.233, 4.156, 0.0], [-6.233, 8.311, 0.0], [2.078, 4.156, 0.0], [-2.078, 4.156, 0.0], [-6.233, 10.389, 1.603], [-2.078, 6.233, 1.603], [-6.233, 6.233, 1.603], [-10.389, 10.389, 1.603], [-2.078, 2.078, 1.603], [-8.311, 6.233, 3.206], [0.0, 6.233, 3.206], [-4.156, 6.233, 3.206], [-8.311, 10.389, 3.206], [0.0, 2.078, 3.206], [-8.311, 8.311, 4.554], [-4.156, 4.156, 4.554], [-4.156, 8.311, 4.554], [0.0, 0.0, 4.554], [0.0, 4.156, 4.554], [-10.37, 8.294, 5.937], [-6.223, 4.379, 5.934], [-6.235, 8.282, 5.984], [2.067, 4.043, 5.835], [-2.095, 4.084, 5.907], [-2.196, 6.318, 7.235], [-2.194, 1.922, 7.42], [-5.834, 10.396, 7.551], [-10.306, 10.322, 7.618], [-6.48, 6.387, 7.893], [-0.18, 1.02, 9.184], [-0.342, 5.87, 9.17], [-3.891, 6.716, 9.201], [-7.772, 10.356, 9.693], [-8.377, 7.786, 9.803], [1.807, 5.576, 9.918], [-4.656, 9.252, 9.96], [-5.368, 4.636, 10.024], [1.417, 3.087, 10.033], [-1.948, 3.814, 10.081], [3.546, 3.716, 10.996], [-4.024, 2.994, 11.11], [-6.918, 6.284, 11.081], [-9.572, 9.521, 11.172], [-3.431, 5.453, 11.159], [-10.185, 7.077, 11.185], [-3.112, 7.868, 11.156], [-6.659, 8.8, 11.192], [-0.078, 4.672, 11.229], [-0.447, 2.102, 11.238], [1.428, 2.974, 12.408], [1.782, 5.495, 12.405], [-4.589, 9.52, 12.388], [-11.475, 8.804, 12.439], [-5.032, 7.122, 12.371], [-5.392, 4.663, 12.422], [-2.011, 3.79, 12.452], [-1.618, 6.28, 12.45], [-8.329, 7.867, 12.49], [-7.852, 10.476, 12.558], [3.205, 3.884, 13.601], [-3.902, 2.958, 13.612], [-3.486, 5.434, 13.628], [-0.104, 4.622, 13.651], [-6.872, 6.263, 13.61], [-3.088, 7.915, 13.618], [-0.5, 2.174, 13.668], [-6.435, 8.74, 13.646], [-9.71, 9.62, 13.686], [-10.11, 7.072, 13.691], [-8.275, 7.929, 14.907], [-4.958, 7.078, 14.827], [-11.568, 8.774, 14.886], [1.748, 5.489, 14.867], [-1.604, 6.273, 14.865], [-4.532, 9.565, 14.859], [-5.359, 4.602, 14.863], [-7.849, 10.438, 14.911], [1.339, 2.986, 14.887], [-2.005, 3.798, 14.883], [-6.802, 6.259, 16.073], [-3.477, 5.442, 16.087], [-10.153, 7.109, 16.119], [3.18, 3.792, 16.097], [-0.129, 4.63, 16.103], [-3.082, 7.928, 16.076], [-3.881, 2.96, 16.093], [-6.389, 8.767, 16.079], [-9.722, 9.607, 16.125], [-0.547, 2.127, 16.126], [-4.515, 9.602, 17.297], [-5.349, 4.597, 17.309], [-7.862, 10.424, 17.35], [1.306, 2.976, 17.334], [-2.002, 3.787, 17.338], [-4.931, 7.092, 17.297], [-1.594, 6.273, 17.322], [-8.265, 7.935, 17.308], [-11.59, 8.774, 17.34], [1.739, 5.468, 17.334], [-3.066, 7.928, 18.535], [-3.881, 2.964, 18.571], [-6.371, 8.738, 18.492], [-9.757, 9.631, 18.575], [-0.537, 2.143, 18.604], [-3.472, 5.442, 18.538], [-0.121, 4.634, 18.565], [-6.799, 6.266, 18.526], [-10.137, 7.095, 18.54], [3.146, 3.808, 18.577], [-4.925, 7.076, 19.764], [-1.598, 6.264, 19.779], [-8.276, 7.979, 19.703], [-11.598, 8.719, 19.785], [1.753, 5.498, 19.821], [-5.35, 4.614, 19.76], [-2.012, 3.798, 19.79], [-4.51, 9.589, 19.722], [-7.859, 10.435, 19.764], [1.302, 2.989, 19.825]]}, "structure_relaxed_in_r2scan": {"lattice_angstrom": [[4.156, 4.156, 0.0], [-12.467, 8.311, 0.0], [1.925, 0.336, 36.439]], "species": ["Ni", "Ni", "Ni", "Ni", "Ni", "Ni", "Ni", "Ni", "Ni", "Ni", "Si", "Si", "Ni", "Si", "Ni", "Si", "Si", "Ni", "Ni", "Ni", "Ni", "Ni", "Ni", "Ni", "Ni", "Ni", "Ni", "Ni", "Ni", "Ni", "As", "As", "As", "As", "As", "As", "In", "In", "In", "In", "In", "As", "As", "As", "As", "As", "Al", "Al", "Al", "Al", "Al", "As", "As", "As", "As", "As", "In", "In", "In", "In", "In", "As", "As", "As", "As", "As", "Al", "Al", "Al", "Al", "Al", "As", "As", "As", "As", "As", "In", "In", "In", "In", "In", "As", "As", "As", "As", "As", "Al", "Al", "Al", "Al", "Al", "As", "As", "As", "As", "As", "In", "In", "In", "In", "In", "As", "As", "As", "As", "Al", "Ni", "Al", "Al", "Al", "Al", "Ni", "Ni", "Ni", "Ni", "Ni", "Ni", "Ni", "Ni", "Ni", "Ni", "Ni", "Si", "Ni", "Si", "Si", "Ni", "Ni", "Si", "Si", "Ni", "Ni", "Ni", "Ni", "Ni", "Ni", "Ni", "Ni", "Ni", "Ni", "Ni", "Ni", "Ni", "Ni", "Ni", "Ni", "Si", "Si", "Si", "Si", "Si", "Ni", "Ni", "Ni", "Ni", "Ni", "Ni", "Ni", "Ni", "Ni", "Ni", "Ni", "Ni", "Ni", "Ni", "Ni", "Si", "Si", "Si", "Si", "Si", "Ni", "Ni", "Ni", "Ni", "Ni", "Ni", "Ni", "Ni", "Ni", "Ni", "Ni", "Ni", "Ni", "Ni", "Ni", "Si", "Si", "Si", "Si", "Si"], "cartesian_positions_angstrom": [[-8.306, 8.417, -15.57], [-2.024, 4.222, -15.437], [-7.88, 10.95, -15.487], [-8.782, 5.984, -15.479], [-5.347, 5.06, -15.428], [-4.998, 7.584, -15.45], [0.727, 1.048, -15.442], [-1.676, 6.752, -15.35], [1.178, 3.475, -15.348], [-2.322, 1.733, -15.325], [-10.215, 7.645, -14.398], [-0.18, 5.187, -14.32], [-6.492, 9.231, -14.35], [3.186, 4.227, -14.28], [-9.716, 10.02, -14.37], [-6.926, 6.78, -14.254], [-3.583, 6.124, -14.223], [-3.89, 3.37, -14.203], [-3.179, 8.571, -14.265], [-0.605, 2.693, -13.846], [-8.376, 8.401, -13.134], [-2.135, 4.664, -13.033], [-5.3, 5.203, -12.974], [-7.751, 10.93, -12.985], [-8.91, 5.988, -12.954], [-11.546, 9.201, -12.949], [1.69, 3.197, -12.885], [-5.13, 7.635, -12.96], [-1.767, 7.035, -12.844], [1.484, 5.776, -12.728], [-0.145, 4.121, -11.924], [-3.224, 8.604, -11.902], [-3.835, 3.571, -11.871], [-6.642, 9.039, -11.816], [3.261, 4.395, -11.656], [-10.049, 7.788, -11.691], [-5.857, 6.427, -10.643], [1.989, 2.03, -10.54], [-2.107, 6.041, -10.502], [-2.165, 2.088, -10.066], [-6.201, 10.362, -9.539], [-4.079, 6.226, -8.683], [0.055, 2.124, -8.62], [-7.958, 6.279, -8.625], [-8.564, 10.39, -8.535], [-0.156, 6.179, -8.587], [-8.29, 8.296, -7.208], [-4.176, 4.148, -7.299], [-4.051, 8.328, -7.306], [-0.042, 0.034, -7.25], [-0.015, 4.151, -7.214], [-10.407, 8.294, -5.906], [-6.2, 4.153, -5.887], [-6.161, 8.329, -5.927], [2.063, 4.173, -5.881], [-2.112, 4.144, -5.909], [-6.233, 10.389, -4.298], [-2.078, 6.233, -4.298], [-6.233, 6.233, -4.298], [-10.389, 10.389, -4.298], [-2.078, 2.078, -4.298], [-8.311, 6.233, -2.695], [0.0, 6.233, -2.695], [-4.156, 6.233, -2.695], [-8.311, 10.389, -2.695], [0.0, 2.078, -2.695], [-8.311, 8.311, -1.348], [-4.156, 4.156, -1.348], [-4.156, 8.311, -1.348], [0.0, 0.0, -1.348], [0.0, 4.156, -1.348], [-10.389, 8.311, 0.0], [-6.233, 4.156, 0.0], [-6.233, 8.311, 0.0], [2.078, 4.156, 0.0], [-2.078, 4.156, 0.0], [-6.233, 10.389, 1.603], [-2.078, 6.233, 1.603], [-6.233, 6.233, 1.603], [-10.389, 10.389, 1.603], [-2.078, 2.078, 1.603], [-8.311, 6.233, 3.206], [0.0, 6.233, 3.206], [-4.156, 6.233, 3.206], [-8.311, 10.389, 3.206], [0.0, 2.078, 3.206], [-8.311, 8.311, 4.554], [-4.156, 4.156, 4.554], [-4.156, 8.311, 4.554], [0.0, 0.0, 4.554], [0.0, 4.156, 4.554], [-10.368, 8.294, 5.934], [-6.216, 4.39, 5.949], [-6.238, 8.284, 5.958], [2.07, 4.045, 5.836], [-2.087, 4.098, 5.912], [-2.202, 6.324, 7.262], [-2.203, 1.929, 7.425], [-5.851, 10.387, 7.568], [-10.264, 10.325, 7.628], [-6.519, 6.416, 7.921], [-0.187, 1.034, 9.181], [-0.358, 5.877, 9.201], [-3.914, 6.711, 9.206], [-7.776, 10.362, 9.699], [-8.363, 7.797, 9.812], [1.788, 5.573, 9.913], [-4.657, 9.257, 9.944], [-5.357, 4.601, 10.028], [1.389, 3.078, 10.014], [-1.956, 3.808, 10.087], [3.508, 3.725, 10.984], [-3.994, 2.98, 11.129], [-6.895, 6.258, 11.066], [-9.585, 9.508, 11.161], [-3.421, 5.463, 11.172], [-10.15, 7.03, 11.167], [-3.118, 7.866, 11.149], [-6.641, 8.789, 11.208], [-0.076, 4.667, 11.239], [-0.484, 2.106, 11.244], [1.411, 2.962, 12.405], [1.778, 5.49, 12.413], [-4.574, 9.51, 12.395], [-11.473, 8.796, 12.425], [-5.045, 7.127, 12.375], [-5.383, 4.647, 12.426], [-2.016, 3.805, 12.461], [-1.616, 6.288, 12.449], [-8.319, 7.842, 12.486], [-7.864, 10.507, 12.524], [3.188, 3.901, 13.58], [-3.904, 2.96, 13.616], [-3.49, 5.435, 13.635], [-0.103, 4.629, 13.645], [-6.848, 6.259, 13.606], [-3.085, 7.912, 13.61], [-0.52, 2.188, 13.666], [-6.453, 8.759, 13.639], [-9.698, 9.611, 13.657], [-10.112, 7.074, 13.668], [-8.272, 7.917, 14.894], [-4.954, 7.093, 14.822], [-11.574, 8.779, 14.86], [1.74, 5.494, 14.868], [-1.605, 6.276, 14.856], [-4.531, 9.568, 14.843], [-5.359, 4.601, 14.87], [-7.854, 10.448, 14.89], [1.341, 2.979, 14.868], [-2.011, 3.8, 14.886], [-6.796, 6.258, 16.066], [-3.476, 5.449, 16.086], [-10.153, 7.11, 16.101], [3.178, 3.794, 16.073], [-0.142, 4.637, 16.089], [-3.072, 7.926, 16.069], [-3.885, 2.961, 16.09], [-6.39, 8.766, 16.066], [-9.72, 9.607, 16.1], [-0.544, 2.128, 16.11], [-4.511, 9.598, 17.277], [-5.345, 4.602, 17.312], [-7.863, 10.432, 17.327], [1.303, 2.988, 17.312], [-2.003, 3.782, 17.332], [-4.936, 7.095, 17.291], [-1.596, 6.279, 17.318], [-8.272, 7.938, 17.289], [-11.59, 8.776, 17.315], [1.74, 5.467, 17.318], [-3.07, 7.931, 18.537], [-3.882, 2.972, 18.576], [-6.37, 8.735, 18.477], [-9.76, 9.631, 18.549], [-0.531, 2.143, 18.583], [-3.458, 5.44, 18.543], [-0.129, 4.645, 18.554], [-6.805, 6.265, 18.522], [-10.131, 7.087, 18.522], [3.143, 3.811, 18.553], [-4.921, 7.049, 19.761], [-1.589, 6.279, 19.788], [-8.28, 7.993, 19.683], [-11.606, 8.705, 19.758], [1.756, 5.513, 19.792], [-5.349, 4.615, 19.747], [-2.007, 3.801, 19.779], [-4.522, 9.601, 19.701], [-7.861, 10.437, 19.723], [1.303, 2.999, 19.774]]}}], "notes_on_the_results": {"notes": ["the search could add or remove atoms at the chemical potentials given, as if from a reservoir, and the interface energy includes what that gained; had the two crystals been their only source, with pure elements left over or the alloy's proportions shifted, the same cells would give 1.72 J/m², or less if those elements reacted in turn", "along (001) this ordered alloy is a stack of pure planes, and the search tried only three of each face's four endings, so which parent compound's layer meets the contact, and a surplus of up to a plane, may come from that limit or from only a slight preference"]}, "run_times": ["structure search with the learned potential PET-MAD, 5 runs (191 to 235 atoms): 677 to 1,442 s each on 16 vCPUs (AMD EPYC, Intel Xeon).", "r²SCAN relaxation in our DFT code, 3 runs (227 to 235 atoms): 345 to 547 s each on 60 vCPUs (AMD EPYC, Intel Xeon).", "r²SCAN single point in our DFT code (235 atoms): 809 s on 60 vCPUs (AMD EPYC).", "r²SCAN single point in our DFT code, 3 runs (191 to 230 atoms): 177 to 294 s each on 60 vCPUs (AMD EPYC, Intel Xeon).", "r²SCAN relaxation in our DFT code (191 atoms): 251 s on 16 vCPUs (AMD EPYC)."]}